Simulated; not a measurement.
{"formula": "Fr2KMnF6", "space_group": "I4/mmm", "property": "orbital make-up of the electronic states", "method": {"name": "r²SCAN+U (U = 1.7 eV on Mn), with Löwdin's projections of the states", "program": "our DFT code", "known_error": "In our tests on eleven compounds of Cr to Ni, VASP's U, which acts on other orbitals than our DFT code's, gave the d states 1 to 9 points more of the valence edge, in one made the lowest empty state another band's, and moved the d states' centre up by up to 0.4 eV and the anion's p down by up to 0.6 in the five where those were compared, while another choice of orbitals often changes a share by 10 to 60% of itself."}, "notes": ["Our DFT code projects the states on free atoms' orbitals, made orthogonal by Löwdin's method, and our own script averages over energy, so counts and shares are approximate.", "A shell's centre is the mean energy of the middle 80% of its filled states, over all its element's atoms, and its marks are the means around their 10% and 90% points. Its count includes its share of the bonds, so a formally empty shell has one too.", "What a shell has below the lowest energy that is counted, as in the 2s bands of N, O and F, is left out, so its count can be short.", "Energies are from the valence-band top, and states are counted down to −12 eV, or −17 for K 3p. A shell may have gaps between its marks, so its centre is a mean and needn't be a level. Weight in a distant band can pull a mark far out, and the centre too.", "The U lowers the filled states of the shell that it acts on and raises the empty ones, so these figures depend on its size.", "The shares of the highest filled and the lowest empty state are means over any states that are degenerate with them. Those within 0.3 eV can differ, since a flatter band nearby can outweigh that state.", "The rest of the states lies in shells that aren't named, such as most elements' outer s, or in no orbital, as between the atoms. Most metals' empty p shells aren't projected on, so their neighbours' counts and shares take in part of that weight.", "The values leave out spin–orbit coupling.", "The remaining notes are on the crystal's structure and ground state.", "Nearly all the compounds of Fr from which the hull is built are copies of like elements' compounds, so a missing competing phase is likelier than usual.", "In our tests on five chlorides and bromides, the gap in r²SCAN with a U was up to 1.5 eV too narrow. We have tested no fluoride, whose gap may be several eV too narrow.", "r²SCAN+U can choose the wrong magnetic order, or give one to a crystal that really has none."], "caution": "The crystal's structure or ground state is in some doubt; see the notes after the results.", "structure": {"cell": {"a": 6.37, "c": 9.421}, "sites": [["Fr", "4d", 0, 0.5, 0.25], ["K", "2a", 0, 0, 0], ["Mn", "2b", 0, 0, 0.5], ["F", "4e", 0, 0, 0.2754], ["F", "8h", 0.2915, 0.2915, 0]], "relaxed_in": "r²SCAN+U (U = 1.7 eV on Mn)", "starting_structure": "a guess, made by putting other elements into another crystal's structure, with its cell estimated from like compounds, by learned potentials and a fit to DFT's volumes"}, "values": {"filled_shells": {"K 3p": {"electrons_per_atom": 6.0, "centre_eV": -11.95, "lower_mark_eV": -12.0, "upper_mark_eV": -11.9}, "Mn 3d": {"electrons_per_atom": 4.8, "centre_eV": -3.73, "lower_mark_eV": -5.9, "upper_mark_eV": -0.9}, "F 2p": {"electrons_per_atom": 5.7, "centre_eV": -3.38, "lower_mark_eV": -5.4, "upper_mark_eV": -2.1}}, "shares_within_0.3_eV_of_the_valence_band_top_percent": {"Mn 3d": 49, "F 2p": 48, "the rest": 3}, "shares_within_0.3_eV_of_the_conduction_band_bottom_percent": {"Mn 3d": 65, "F 2p": 31, "the rest": 4}, "shares_of_the_highest_filled_state_percent": {"F 2p": 49, "Mn 3d": 48, "the rest": 3}, "shares_of_the_lowest_empty_state_percent": {"Mn 3d": 65, "F 2p": 29, "the rest": 6}, "other_spins_edge_below_the_valence_band_top_eV": 1.89, "other_spins_edge_above_the_conduction_band_bottom_eV": 2.08, "top_and_bottom_have_opposite_spins": false}, "ground_state": {"method": "r²SCAN+U", "program": "our DFT code", "energy_above_hull_meV_per_atom": 0, "magnetic_order": "ferromagnetic", "kind_of_order_is_decided_in_this_method": false}, "notes_on_the_results": {"notes": ["The highest energy at which K 3p holds most of the states is −11.85 eV, and the next band begins 5.05 eV above that.", "The remaining notes are on the crystal's structure and ground state.", "The magnetic order is undecided, since the lowest states are too close to rank with confidence.", "The electrons with a U may settle in several states, and this is the lowest that a search found in this cell."]}, "run_times": {"this_property": ["Our DFT code, r²SCAN+U single point with density of states (10 atoms, 6×6×6 k-mesh, 12×12×12 k-mesh for the density of states, spin-polarised): 28 s on 16 vCPUs (AMD EPYC)."]}}